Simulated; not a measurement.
{"material": "amorphous Mg₀.₆Zn₀.₄O₁ on GaN", "family": "amorphous insulators on GaN and silicon carbide", "design": {"channel": "GaN", "host": "Mg", "guest": "Zn", "share": 0.4, "nitrogen": 0}, "what": "one cell of amorphous Mg₀.₆Zn₀.₄O₁", "formula": "Mg41Zn27O68", "method": "Quenched from the melt with the learned potential PET-MAD, which also gave the vibrations, and relaxed with its cell in r²SCAN (our DFT code). The gap with vibrations is from one snapshot, so its difference from the gap at rest is noisy. A gap is at Γ. It passes over one filled level for every 20 anions, and up to as many empty ones that are spread over fewer than ten atoms. The optical permittivity is from r²SCAN in VASP.", "check_against_measurements": {"summary": "Barriers for holes were compared with 18 photoemission values from three groups, mostly of simple oxides on GaN. A change of insulator within one group's values was 0.63 eV off, against 1.03 eV for predicting no change, but among the metal oxides alone it was hardly better than predicting no change. Barriers for electrons failed the same check (1.6 eV off, no better than no change), and oxynitrides, the interface's own dipole and the other properties are unchecked.", "properties": {"barrier for holes": {"bar": "missed, with an error in a change of 0.63 eV, where 0.5 was allowed and predicting no change gives 1.03", "least_change_taken_as_resolved": "0.65 eV"}}, "failed": {"barrier for electrons": "an error in a change of 1.63 eV, against a bar of 0.50 and 1.60 for predicting no change"}}, "caveats": ["The hybrid's gaps of these glasses can miss those of real films by about 2 eV either way. Silica's is 9.9 eV against a measured 8.9 (Afanas'ev and Stesmans, 2000), and MgO's barriers on GaN are 2.3 eV for holes and 0.1 for electrons, against a measured 1.2 and 2.8 (Supardan and colleagues, 2019)."], "caution": "Some of these results are doubtful; see the notes after them.", "quench_ps": 13.8, "partly_crystallised": false, "density_g_cm3": 3.991, "optical_permittivity_zz": 3.371, "gap_ev": {"r2scan": 2.405, "hse06": 3.51, "dielectric_dependent_pbe0": 4.683, "dielectric_dependent_pbe0_with_vibrations": 4.35}, "cations": {"Mg": {"anions_around": 4.61, "median_bond_angstrom": 2.019}, "Zn": {"anions_around": 3.963, "median_bond_angstrom": 1.988}}, "largest_force_left_ev_angstrom": 0.029, "structure_from_learned_potential": {"lattice_angstrom": [[11.709, 0.0, 0.0], [0.0, 11.709, 0.0], [0.0, 0.0, 11.709]], "sites_fractional": [["O", 0.8148, 0.984, 0.8225], ["O", 0.2805, 0.6151, 0.7556], ["O", 0.9728, 0.9349, 0.6365], ["Zn", 0.8443, 0.9889, 0.9777], ["O", 0.2555, 0.7578, 0.3821], ["Mg", 0.1897, 0.5752, 0.8882], ["Mg", 0.383, 0.8015, 0.2782], ["O", 0.0002, 0.7333, 0.1653], ["O", 0.3605, 0.1876, 0.8498], ["O", 0.6481, 0.8134, 0.4756], ["Zn", 0.0873, 0.249, 0.2017], ["Mg", 0.789, 0.7197, 0.5009], ["Mg", 0.4838, 0.1596, 0.4478], ["O", 0.3984, 0.7499, 0.5775], ["Mg", 0.348, 0.6307, 0.4492], ["Mg", 0.6493, 0.876, 0.0516], ["O", 0.5208, 0.9051, 0.2736], ["Mg", 0.2829, 0.3402, 0.8132], ["Zn", 0.5239, 0.6133, 0.1777], ["Mg", 0.9142, 0.072, 0.7123], ["Mg", 0.9946, 0.6596, 0.0049], ["O", 0.3746, 0.4363, 0.2913], ["Zn", 0.3422, 0.7356, 0.0062], ["O", 0.7536, 0.3307, 0.0183], ["O", 0.3989, 0.8202, 0.8812], ["Mg", 0.9527, 0.7017, 0.3213], ["O", 0.8094, 0.4797, 0.8231], ["O", 0.3652, 0.0629, 0.0686], ["Zn", 0.6315, 0.426, 0.0785], ["O", 0.6815, 0.7896, 0.9017], ["O", 0.5378, 0.9653, 0.767], ["O", 0.5649, 0.6486, 0.7143], ["Mg", 0.0204, 0.4878, 0.496], ["O", 0.7882, 0.7011, 0.3113], ["Zn", 0.7997, 0.0405, 0.4475], ["O", 0.8527, 0.1831, 0.2761], ["Zn", 0.8521, 0.2509, 0.1232], ["Zn", 0.441, 0.4793, 0.9501], ["Zn", 0.9288, 0.2926, 0.3833], ["Mg", 0.424, 0.5585, 0.6909], ["Zn", 0.5078, 0.0468, 0.1897], ["Zn", 0.1416, 0.2578, 0.5856], ["Mg", 0.068, 0.1209, 0.006], ["O", 0.5863, 0.0232, 0.0091], ["O", 0.8127, 0.1247, 0.5868], ["Mg", 0.1374, 0.6992, 0.4905], ["Mg", 0.2437, 0.3946, 0.3883], ["O", 0.2867, 0.97, 0.7173], ["O", 0.636, 0.7311, 0.1318], ["O", 0.4427, 0.5155, 0.5282], ["O", 0.0902, 0.3401, 0.3351], ["O", 0.1366, 0.2451, 0.9224], ["O", 0.6403, 0.0937, 0.4343], ["Mg", 0.1641, 0.7046, 0.1569], ["O", 0.0314, 0.5116, 0.9144], ["Mg", 0.9918, 0.7654, 0.6447], ["O", 0.1668, 0.7153, 0.9763], ["Mg", 0.6896, 0.2348, 0.334], ["O", 0.1202, 0.0857, 0.1663], ["Mg", 0.4689, 0.2998, 0.2442], ["Mg", 0.5003, 0.2535, 0.7771], ["Zn", 0.4414, 0.9819, 0.9231], ["O", 0.0277, 0.5875, 0.6349], ["O", 0.1931, 0.5361, 0.4782], ["Mg", 0.556, 0.6864, 0.5437], ["O", 0.1613, 0.3736, 0.7095], ["O", 0.1426, 0.986, 0.9359], ["Mg", 0.8781, 0.4571, 0.9863], ["O", 0.4117, 0.0029, 0.4945], ["O", 0.5971, 0.5203, 0.9375], ["Zn", 0.6891, 0.4231, 0.5289], ["Mg", 0.1257, 0.3913, 0.0154], ["Mg", 0.2942, 0.8715, 0.5075], ["O", 0.8954, 0.9568, 0.3564], ["O", 0.7791, 0.3647, 0.3992], ["Mg", 0.812, 0.8149, 0.7961], ["Zn", 0.0889, 0.8415, 0.8952], ["O", 0.4258, 0.3956, 0.7375], ["Zn", 0.2309, 0.9572, 0.0775], ["O", 0.9132, 0.1104, 0.055], ["Mg", 0.77, 0.5271, 0.3309], ["O", 0.0994, 0.1349, 0.7005], ["Zn", 0.0109, 0.9252, 0.4637], ["Zn", 0.2241, 0.0919, 0.8178], ["Mg", 0.896, 0.0258, 0.2076], ["Mg", 0.632, 0.7657, 0.308], ["Mg", 0.4286, 0.0316, 0.6605], ["O", 0.5405, 0.3177, 0.4181], ["O", 0.9456, 0.5363, 0.3535], ["O", 0.4823, 0.6693, 0.3349], ["O", 0.4806, 0.3311, 0.0576], ["Zn", 0.6607, 0.0448, 0.8385], ["O", 0.9837, 0.3596, 0.1096], ["O", 0.9908, 0.3258, 0.5396], ["O", 0.5973, 0.1893, 0.1988], ["O", 0.6753, 0.5732, 0.4739], ["O", 0.827, 0.7069, 0.6701], ["O", 0.8923, 0.2347, 0.7846], ["Mg", 0.3073, 0.4644, 0.141], ["Mg", 0.0484, 0.2775, 0.7891], ["O", 0.8365, 0.6097, 0.0437], ["Mg", 0.3043, 0.7854, 0.7231], ["Mg", 0.6082, 0.2007, 0.0293], ["Zn", 0.6578, 0.1741, 0.6002], ["Mg", 0.1353, 0.9747, 0.642], ["Zn", 0.27, 0.1081, 0.4361], ["O", 0.6307, 0.2052, 0.8606], ["Zn", 0.5488, 0.7955, 0.7988], ["O", 0.279, 0.4436, 0.9461], ["Zn", 0.6777, 0.554, 0.7735], ["O", 0.2431, 0.297, 0.1309], ["O", 0.2845, 0.2672, 0.4996], ["O", 0.8051, 0.9071, 0.1108], ["O", 0.3851, 0.1521, 0.3084], ["O", 0.1669, 0.9925, 0.4746], ["O", 0.6241, 0.4851, 0.2313], ["O", 0.9818, 0.7556, 0.4702], ["O", 0.2872, 0.822, 0.1442], ["O", 0.3982, 0.5972, 0.0764], ["Mg", 0.6846, 0.65, 0.9912], ["Mg", 0.5202, 0.4903, 0.376], ["Mg", 0.4318, 0.3492, 0.566], ["O", 0.1565, 0.5354, 0.145], ["Mg", 0.9293, 0.5844, 0.7697], ["Zn", 0.2712, 0.1389, 0.2004], ["O", 0.9645, 0.7511, 0.8504], ["Zn", 0.8612, 0.2867, 0.6269], ["Zn", 0.0354, 0.4756, 0.2337], ["Zn", 0.1812, 0.5282, 0.6545], ["O", 0.4949, 0.1862, 0.6224], ["O", 0.6985, 0.3328, 0.6607], ["O", 0.1658, 0.8004, 0.6223], ["Mg", 0.5581, 0.9432, 0.4357], ["Mg", 0.8241, 0.743, 0.1512], ["Mg", 0.7543, 0.3152, 0.8344], ["Zn", 0.3458, 0.2324, 0.011]]}, "structure_after_r2scan": {"lattice_angstrom": [[11.805, -0.157, 0.156], [-0.157, 11.418, -0.078], [0.156, -0.078, 11.89]], "sites_fractional": [["O", 0.818, 0.9954, 0.8315], ["O", 0.2811, 0.6211, 0.749], ["O", 0.9693, 0.932, 0.6439], ["Zn", 0.8436, 0.9883, 0.984], ["O", 0.2597, 0.7628, 0.3795], ["Mg", 0.1942, 0.5691, 0.8818], ["Mg", 0.3831, 0.794, 0.2699], ["O", 0.9958, 0.7266, 0.1572], ["O", 0.3596, 0.1876, 0.8528], ["O", 0.6535, 0.834, 0.4673], ["Zn", 0.0941, 0.2374, 0.2081], ["Mg", 0.7941, 0.7404, 0.4827], ["Mg", 0.4807, 0.1665, 0.4528], ["O", 0.4036, 0.7759, 0.5689], ["Mg", 0.3482, 0.6435, 0.4581], ["Mg", 0.6548, 0.8597, 0.036], ["O", 0.5135, 0.907, 0.2751], ["Mg", 0.2817, 0.3391, 0.8139], ["Zn", 0.5309, 0.6095, 0.1774], ["Mg", 0.9138, 0.0789, 0.7153], ["Mg", 0.9908, 0.6578, 0.9997], ["O", 0.372, 0.4349, 0.2975], ["Zn", 0.3513, 0.7309, 0.0045], ["O", 0.7602, 0.3261, 0.0326], ["O", 0.4055, 0.8199, 0.8816], ["Mg", 0.9485, 0.7034, 0.3117], ["O", 0.7912, 0.5172, 0.7999], ["O", 0.3754, 0.0593, 0.0686], ["Zn", 0.644, 0.4347, 0.0886], ["O", 0.6925, 0.7817, 0.8897], ["O", 0.5397, 0.9755, 0.7685], ["O", 0.5684, 0.6614, 0.7047], ["Mg", 0.0132, 0.4874, 0.496], ["O", 0.7839, 0.6965, 0.3093], ["Zn", 0.7693, 0.0033, 0.4714], ["O", 0.8572, 0.1723, 0.2791], ["Zn", 0.8553, 0.2396, 0.1304], ["Zn", 0.4459, 0.4717, 0.9633], ["Zn", 0.9278, 0.2828, 0.387], ["Mg", 0.4313, 0.5619, 0.6998], ["Zn", 0.5195, 0.0388, 0.1779], ["Zn", 0.1324, 0.2625, 0.5964], ["Mg", 0.0757, 0.1129, 0.0149], ["O", 0.5974, 0.0185, 0.0101], ["O", 0.801, 0.1111, 0.5985], ["Mg", 0.1347, 0.7046, 0.4736], ["Mg", 0.241, 0.3934, 0.3945], ["O", 0.2784, 0.9715, 0.7197], ["O", 0.6353, 0.731, 0.136], ["O", 0.4378, 0.5276, 0.534], ["O", 0.0908, 0.3337, 0.3376], ["O", 0.1352, 0.2402, 0.9234], ["O", 0.6318, 0.0939, 0.4393], ["Mg", 0.1597, 0.7009, 0.1436], ["O", 0.0313, 0.4975, 0.9154], ["Mg", 0.9894, 0.7583, 0.6359], ["O", 0.1637, 0.7093, 0.9711], ["Mg", 0.6995, 0.2155, 0.3321], ["O", 0.1359, 0.0761, 0.1674], ["Mg", 0.4795, 0.3046, 0.2475], ["Mg", 0.4992, 0.2576, 0.7781], ["Zn", 0.4505, 0.9843, 0.9248], ["O", 0.0183, 0.5823, 0.6367], ["O", 0.1879, 0.5396, 0.4781], ["Mg", 0.5547, 0.6994, 0.5406], ["O", 0.1583, 0.3828, 0.719], ["O", 0.1472, 0.9797, 0.9391], ["Mg", 0.8936, 0.437, 0.009], ["O", 0.3992, 0.0148, 0.4974], ["O", 0.6015, 0.4934, 0.9446], ["Zn", 0.6681, 0.4035, 0.5147], ["Mg", 0.1368, 0.3855, 0.0244], ["Mg", 0.2864, 0.8812, 0.5023], ["O", 0.8792, 0.9448, 0.3693], ["O", 0.7776, 0.3564, 0.3969], ["Mg", 0.8228, 0.8277, 0.7855], ["Zn", 0.0936, 0.8346, 0.8877], ["O", 0.4224, 0.3974, 0.7377], ["Zn", 0.2353, 0.9527, 0.0762], ["O", 0.9241, 0.0985, 0.0694], ["Mg", 0.7684, 0.5219, 0.3415], ["O", 0.0887, 0.1381, 0.7095], ["Zn", 0.0022, 0.935, 0.4682], ["Zn", 0.2174, 0.095, 0.8228], ["Mg", 0.8847, 0.0093, 0.2174], ["Mg", 0.6323, 0.7759, 0.3014], ["Mg", 0.4242, 0.032, 0.6644], ["O", 0.5351, 0.3298, 0.4316], ["O", 0.9453, 0.5351, 0.3533], ["O", 0.4873, 0.6715, 0.3418], ["O", 0.4807, 0.3269, 0.0724], ["Zn", 0.6664, 0.0581, 0.838], ["O", 0.9912, 0.3505, 0.1168], ["O", 0.9856, 0.3209, 0.5391], ["O", 0.6029, 0.187, 0.202], ["O", 0.6883, 0.5766, 0.4983], ["O", 0.8181, 0.7341, 0.6476], ["O", 0.8837, 0.2611, 0.7874], ["Mg", 0.3099, 0.4623, 0.1514], ["Mg", 0.0425, 0.288, 0.8028], ["O", 0.835, 0.5939, 0.0335], ["Mg", 0.3042, 0.7913, 0.7135], ["Mg", 0.6143, 0.208, 0.0326], ["Zn", 0.6516, 0.1694, 0.6043], ["Mg", 0.1302, 0.9767, 0.6448], ["Zn", 0.2661, 0.1176, 0.4384], ["O", 0.6266, 0.2185, 0.8651], ["Zn", 0.5564, 0.801, 0.7969], ["O", 0.284, 0.4452, 0.9454], ["Zn", 0.7205, 0.5955, 0.674], ["O", 0.2436, 0.2936, 0.1282], ["O", 0.276, 0.2754, 0.5112], ["O", 0.8033, 0.8957, 0.1102], ["O", 0.3824, 0.1658, 0.3174], ["O", 0.157, 0.0015, 0.479], ["O", 0.6205, 0.4789, 0.2434], ["O", 0.9816, 0.7562, 0.4613], ["O", 0.2883, 0.8151, 0.1399], ["O", 0.4016, 0.5961, 0.0848], ["Mg", 0.7145, 0.6142, 0.9207], ["Mg", 0.5071, 0.4967, 0.3794], ["Mg", 0.4215, 0.3555, 0.5732], ["O", 0.1598, 0.5294, 0.1471], ["Mg", 0.9474, 0.5669, 0.7832], ["Zn", 0.2853, 0.1389, 0.2009], ["O", 0.9653, 0.7432, 0.8423], ["Zn", 0.8539, 0.2878, 0.6285], ["Zn", 0.0398, 0.4697, 0.2398], ["Zn", 0.1788, 0.5368, 0.6482], ["O", 0.4906, 0.1895, 0.6256], ["O", 0.6959, 0.3341, 0.6559], ["O", 0.1646, 0.7977, 0.6122], ["Mg", 0.5361, 0.9433, 0.4351], ["Mg", 0.808, 0.7233, 0.1432], ["Mg", 0.7376, 0.3472, 0.8249], ["Zn", 0.3539, 0.2304, 0.0119]]}, "notes_on_the_results": {"known_limit": "Against 12 measured cases on GaN and SiC, ten of this method's conduction edges were within about 0.8 eV, as often high as low. MgO's was about 3 eV too low, and that of an oxide of Al and Ti 1.5 eV too high. So a change in the barrier for electrons between insulators was no better than predicting none. "}, "run_times": ["r²SCAN and HSE06 on the channel's crystal in our DFT code (4 atoms): 11 s on 16 vCPUs (Intel Xeon).", "melt, quench and vibrations of the glass with PET-MAD, 6 runs (136 atoms): 2,930 to 3,295 s each on 4 vCPUs (AMD EPYC).", "r²SCAN relaxation of the glass in our DFT code, 6 runs (136 atoms): 118 to 1,171 s each on 16 vCPUs (AMD EPYC, Intel Xeon).", "levels of the glass in our DFT code, once with HSE06 and twice with dielectric-dependent PBE0, 6 runs (136 atoms): 451 to 998 s each on 16 vCPUs (AMD EPYC, Intel Xeon).", "melt and quench of the insulator on the channel with PET-MAD, 10 runs (317 atoms): 725 to 1,928 s each on 16 vCPUs (AMD EPYC, Intel Xeon).", "r²SCAN relaxation of the stack in our DFT code, 10 runs (407 atoms): 413 to 1,009 s each on 16 vCPUs (AMD EPYC, Intel Xeon)."]}